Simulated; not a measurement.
{"site": "one of the stack's own Zn–O bonds", "place": "0.3 Å into the amorphous HfO₂ from interface 1, amorphous InGa₃Zn₂O₈ under amorphous HfO₂", "stack": "amorphous HfO₂ on amorphous InGa₃Zn₂O₈", "series": ["the reactions of one bond (at Zn57–O237, one of the stack's own Zn–O bonds) in a stack of amorphous HfO₂ on amorphous InGa₃Zn₂O₈, by the reagent", "the step X–Y + H₂ → X–H + H–Y (X and Y are the bond's own atoms), at the bonds of one interface in a stack of amorphous HfO₂ on amorphous InGa₃Zn₂O₈, at interface 1, amorphous InGa₃Zn₂O₈ under amorphous HfO₂"], "model": "The clean cell has 260 atoms and is 11.0 × 11.0 Å in the plane. It repeats 14 Å of amorphous InGa₃Zn₂O₈ and 12 Å of amorphous HfO₂, with no vacuum. The periodic stack has 14 Å of amorphous InGa₃Zn₂O₈ and 12 Å of amorphous HfO₂, with two abrupt interfaces and no hydrogen. Both glasses were melted and quenched together, with walls to keep their cations from mixing, on the learned potential NEP89, and then annealed on the learned potential PET-MAD, while a restraint kept the layers from polarising along the normal. This one was chosen from 8 that r²SCAN relaxed, by their energies, gaps, built-in fields and odd coordinations. It was quenched as InGaZnO₄, and Ga then replaced half of the In, evenly in depth and on the sites with fewer neighbours. r²SCAN aged it by keeping whichever of 601 local disturbances lowered it, and relaxed its atoms and its period at a fixed area. The glass rearranged on that replacement, with atoms moving by up to 2.3 Å, so a site may have other neighbours than in the InGaZnO₄ stack. It is one model of many possible local structures.", "method": "Plane-wave PAW DFT in our DFT code, with waves that fade out about a cutoff of 510 eV and end at 561, the one k-point (¼, ¼, ¼) and 0.01 eV of Gaussian smearing. A model of springs sketched routes for this step, with its possible partners and the sides from which they meet. PET-MAD and another learned potential followed those, and proposed 2 routes. The meta-GGA r²SCAN took a single point at each one's top, and relaxed the ends of each, with all atoms free in a fixed lattice. It ran a climbing-image nudged elastic band of five inner images on 2 of them, and the one with about the lowest top is given, with a preference for the named bonds and for low ends. The screened hybrid HSE06 then relaxed that route's ends and band again. The values in the double range-separated hybrid HISS are single points on HSE06's structures. The values in r²SCAN+rVV10 and the GGA RPBE are single points on r²SCAN's structures. The periodic images of each stage's fitted dipole are removed by this study's own model of layered dielectrics. Every functional's start, top and end were solved with a search for lower electronic states. This is one step at one site of one model, and another mechanism can be lower. The energies have no vibrations, tunnelling or temperature.", "known_errors": "Against 10 measured activation energies of H₂'s reaction with dangling bonds and of the H's loss, with zero-point terms, HSE06 was 0.35 eV off on average (16% of their size). That missed our marks, but beat predicting no change between like cases. The others' mean misses were: HISS 0.36 eV (17%), r²SCAN 0.39 eV (18%). At the Si and Ge of a channel, its barriers counted from H₂ in the gas were on average 0.33 eV too low (21%), and its energies to free an H atom 0.48 eV too high (18%). Some of the measured barriers count from H₂ dissolved in the oxide, which could move that first error by 0.1 eV (6%) either way. Those are all in Si, SiGe, SiC or SiO₂, and no other material's, passivant's or step's energy was checked. In 162 cases drawn at random, a wider search from another seed found a top over 0.1 eV lower in r²SCAN for 11, by up to 1.05 eV (65% of its barrier). In 124 cases, VASP's r²SCAN barrier on the same structures differed by 0.01 eV on average (0.9%).", "notes": ["In HSE06 and r²SCAN no part of the molecule ends on the bond's own Zn57.", "In HSE06 the program warned that an end may lie above its minimum, which would make the barrier from it too low.", "In HSE06 an atom over 5 Å away moves by over 0.4 Å between the ends, so the energies may include a change in the stack itself.", "The two paths differ in whether Zn60–O82, Zn60–O109, O89–Hf173, O137–Hf170, Hf172–O242, Zn60–O213, O64–Hf173 and O137–Hf174 change, so some of the functionals' spread may come from that.", "HSE06's end relaxed to another structure than r²SCAN's, with an atom over 0.7 Å away, so their reaction energies and the barriers from there can't be compared."], "conventions": "The reaction energy is the end's less the start's. Each is this route's own local minimum, with the reactants or the products side by side, and their lowest form can lie well under it. Atoms keep their numbers in the clean stack, but for added ones and the site's own H, which follow those, and z runs across the layers. Each near atom is given in one periodic image, so a bond may cross the cell's edge. An IAO charge is an atom's charge in our DFT code's intrinsic atomic orbitals.", "bonds_in_HSE06": {"broken": ["Zn60–O82", "Zn60–O109", "O89–Hf173", "O137–Hf170", "Hf172–O242", "H261–H262"], "formed": ["Zn60–O213", "Zn60–H261", "O64–Hf173", "O137–Hf174", "O237–H262"]}, "reverse_barrier_eV": {"HSE06": 0.47, "HISS": 0.56, "r²SCAN": 0.18, "r²SCAN+rVV10": 0.19, "RPBE": 0.2}, "eV over the neutral site alone and H₂ in the gas": {"start": {"HSE06": 0.87, "HISS": 0.87, "r²SCAN": 0.72, "r²SCAN+rVV10": 0.57, "RPBE": 1.08}, "top": {"HSE06": 0.93, "HISS": 1.0, "r²SCAN": 0.78, "r²SCAN+rVV10": 0.63, "RPBE": 1.13}, "end": {"HSE06": 0.46, "HISS": 0.44, "r²SCAN": 0.6, "r²SCAN+rVV10": 0.45, "RPBE": 0.93}}, "agreement_of_the_functionals": "The hybrids' path and the others' join different structures, so their values can't be compared.", "paths": {"HSE06": {"distance_along_it_angstrom": [0.0, 0.7, 1.25, 1.85, 2.54, 3.18, 3.79], "uncorrected_energy_eV": [0.0, -0.02, 0.06, -0.16, -0.25, -0.38, -0.41], "lengths_angstrom": {"Zn57–H261": [2.5, 2.67, 2.77, 2.89, 2.92, 2.97, 3.04], "Zn60–O82": [1.98, 2.03, 2.1, 2.25, 2.29, 2.33, 2.33], "Zn60–O109": [2.12, 2.57, 2.6, 2.66, 2.74, 2.8, 2.83], "Zn60–O213": [2.83, 2.15, 2.16, 2.17, 2.12, 2.09, 2.09], "Zn60–H261": [2.03, 1.97, 1.75, 1.6, 1.6, 1.59, 1.59], "O64–Hf173": [2.86, 2.82, 2.79, 2.73, 2.67, 2.52, 2.34], "O89–Hf173": [2.24, 2.25, 2.26, 2.28, 2.37, 2.56, 2.85], "O137–Hf170": [2.15, 2.19, 2.21, 2.28, 2.7, 3.0, 3.06], "O137–Hf174": [3.09, 3.05, 3.0, 2.88, 2.38, 2.18, 2.16], "Hf172–O242": [2.34, 2.42, 2.47, 2.58, 3.02, 3.31, 3.42], "O237–H262": [1.75, 1.75, 1.34, 1.01, 1.0, 1.0, 1.0], "H261–H262": [0.77, 0.77, 0.88, 1.26, 1.3, 1.32, 1.31]}}, "r²SCAN": {"distance_along_it_angstrom": [0.0, 0.33, 0.64, 0.89, 1.15, 1.45, 1.67], "uncorrected_energy_eV": [0.0, 0.02, 0.06, -0.02, -0.1, -0.11, -0.12], "lengths_angstrom": {"Zn57–O237": [2.8, 2.84, 2.83, 2.82, 2.89, 2.93, 2.95], "Zn57–H261": [2.5, 2.57, 2.61, 2.65, 2.65, 2.59, 2.55], "Zn60–H261": [2.03, 1.89, 1.75, 1.65, 1.61, 1.6, 1.59], "O237–H262": [1.76, 1.63, 1.35, 1.11, 1.03, 1.02, 1.02], "H261–H262": [0.77, 0.79, 0.88, 1.07, 1.19, 1.22, 1.22]}}}, "hydrogen's_vibrations_in_r²SCAN": {"moving_atoms_with_all_others_held": ["H261", "H262"], "harmonic_modes_per_cm": {"start": [348, 472, 653, 753, 990, 3930], "top": ["212i", 435, 949, 1147, 1421, 2467], "end": [451, 956, 1075, 1224, 1667, 2564], "H₂ in the gas": [4437]}, "zero_point_energy_to_add_eV": {"barrier": {"H": -0.045, "D": -0.032}, "top_over_H₂_in_the_gas": {"H": 0.12, "D": 0.09}, "reverse_barrier": {"H": -0.094, "D": -0.066}, "reaction_energy": {"H": 0.049, "D": 0.035}}}, "rates": {"about": "Estimates as (kT/h) exp(−barrier/kT), with any zero-point term above, and with no entropy or tunnelling. They are for atoms that already lie as at that end, so the supply of a reactant isn't in them. A barrier under 0.15 eV has none, nor has a path with no top between its ends, or an end that is held or that lies over a dip. The isotope ratio is from the harmonic partition functions of the modes above. An error of 0.1 eV is a factor of 18 at 125 °C, and of 6 at 400 °C.", "reverse at 125 °C": {"log10_per_second": {"HSE06": 8.2, "HISS": 7.0}, "rate_over_that_with_D_for_every_moving_H": 2.3}, "reverse at 400 °C": {"log10_per_second": {"HSE06": 10.3, "HISS": 9.7}, "rate_over_that_with_D_for_every_moving_H": 1.7}}, "electrons_in_HSE06": {"gap of amorphous InGa₃Zn₂O₈, eV": 2.86, "start": {"iao_charges": {"H261": -0.06, "H262": 0.03, "Zn57": 1.53, "O237": -0.83}, "localised orbitals over the valence edge of amorphous InGa₃Zn₂O₈": [{"eV": 0.44, "spin": "both", "filling": 1.0, "largest_shares": {"O237": 0.23, "O76": 0.1, "O212": 0.07, "O104": 0.05}}]}, "top": {"iao_charges": {"H261": -0.25, "H262": 0.16, "Zn57": 1.52, "O237": -0.81}, "localised orbitals over the valence edge of amorphous InGa₃Zn₂O₈": [{"eV": 0.73, "spin": "both", "filling": 1.0, "largest_shares": {"O237": 0.26, "H261": 0.18, "H262": 0.06, "O212": 0.06}}]}, "end": {"iao_charges": {"H261": -0.46, "H262": 0.32, "Zn57": 1.52, "O237": -0.77}, "localised orbitals over the valence edge of amorphous InGa₃Zn₂O₈": [{"eV": 0.91, "spin": "both", "filling": 1.0, "largest_shares": {"H261": 0.35, "Zn60": 0.11, "O82": 0.1, "O72": 0.06}}]}}, "ends_in_HSE06": {"start": [{"atom": "H261", "bonds_angstrom": {"H262": 0.768}}, {"atom": "H262", "bonds_angstrom": {"H261": 0.768}}, {"atom": "Zn57", "bonds_angstrom": {"O85": 1.924, "O73": 1.966, "O117": 2.094, "O193": 2.133}, "bond_angles_degrees": [81.6, 86.5, 94.6, 97.2, 123.8, 152.5]}, {"atom": "O237", "bonds_angstrom": {"Ga15": 1.857, "Hf144": 1.992}, "bond_angles_degrees": [101.4]}], "end": [{"atom": "H261", "bonds_angstrom": {"Zn60": 1.592}}, {"atom": "H262", "bonds_angstrom": {"O237": 1.001}}, {"atom": "Zn57", "bonds_angstrom": {"O85": 1.906, "O73": 1.951, "O117": 2.012, "O193": 2.28}, "bond_angles_degrees": [83.9, 86.9, 91.8, 98.7, 126.3, 148.2]}, {"atom": "O237", "bonds_angstrom": {"H262": 1.001, "Ga15": 1.948, "Hf144": 2.097}, "bond_angles_degrees": [99.2, 99.4, 125.0]}]}, "near_atoms_in_HSE06_angstrom": {"start": {"H262": [-0.16, 0.1, 0.37], "H261": [-0.46, 0.58, 0.89], "O237": [0.31, -1.11, -0.81], "Zn60": [0.01, 2.1, -0.37], "Ga15": [1.89, -0.34, -1.4], "O82": [0.83, 1.27, -1.97], "Zn57": [-1.93, -1.44, 0.83], "O182": [2.72, 0.26, 0.25], "O85": [-2.78, -0.23, -0.4], "O193": [-0.21, -2.36, 1.7], "O190": [0.65, -0.17, 2.93], "Hf144": [0.97, -2.82, -0.04], "O72": [-1.45, 2.47, 0.93], "Ga21": [-2.34, 0.38, -2.08], "O109": [1.22, 2.63, 1.28], "Hf171": [2.23, 1.18, 2.32], "O213": [-2.55, 2.27, -1.57], "O73": [-2.49, -0.56, 2.49], "O195": [2.89, -2.04, -1.01], "O227": [-2.16, -1.53, -2.63], "O212": [0.73, -3.17, -2.24], "O218": [2.09, -0.51, -3.27], "Ga12": [-0.72, -2.48, -3.11], "O113": [-0.62, -4.1, -0.09], "Hf170": [-0.45, 3.59, 2.28], "O117": [-2.84, -3.17, 1.58], "Hf178": [-1.03, -4.29, 1.96], "O242": [0.81, 5.1, 1.8], "O137": [-1.98, 4.88, 1.52], "Hf174": [-4.44, -4.28, 1.17], "O89": [3.55, 5.02, 1.71], "Hf172": [2.47, -5.27, 3.32], "Hf173": [5.25, 3.66, 2.29], "O64": [-5.41, 1.46, 4.08]}, "top, those over 0.1 Å from the start": {"H262": [0.0, 0.0, 0.0], "H261": [-0.19, 0.68, 0.53], "Zn60": [-0.33, 2.04, -0.55], "O82": [0.86, 1.21, -2.07], "O72": [-1.54, 2.5, 1.05], "O109": [1.24, 2.75, 1.41], "O213": [-2.23, 2.19, -1.54], "O242": [0.67, 5.18, 1.74], "O137": [-2.06, 4.95, 1.55]}, "end, those over 0.1 Å from the start": {"H262": [0.03, -0.19, -0.2], "H261": [-0.18, 0.92, 0.47], "O237": [0.3, -0.97, -0.77], "Zn60": [-0.48, 2.12, -0.53], "Ga15": [1.98, -0.26, -1.46], "O82": [0.89, 1.2, -2.17], "Zn57": [-2.06, -1.44, 0.79], "O72": [-1.76, 2.81, 1.11], "O109": [1.24, 2.86, 1.59], "O213": [-2.28, 2.22, -1.58], "O73": [-2.41, -0.43, 2.42], "O212": [0.75, -3.0, -2.24], "O218": [2.14, -0.62, -3.33], "O113": [-0.83, -3.83, -0.23], "Hf170": [-0.5, 3.52, 2.38], "O117": [-3.0, -2.98, 1.68], "Hf178": [-1.14, -4.25, 1.83], "O242": [0.08, 5.14, 1.39], "O137": [-2.67, 5.4, 1.33], "Hf174": [-4.44, -4.37, 1.23], "O89": [3.11, 5.18, 1.84], "Hf172": [2.61, -5.2, 3.6], "Hf173": [5.27, 3.43, 2.46], "O64": [-5.48, 1.58, 3.88]}}, "other_routes_in_r²SCAN": ["Its top lies 0.06 eV over the given one's."], "run_times": ["r²SCAN relaxation in our DFT code (260 atoms): 227 s on 16 vCPUs (AMD EPYC).", "r²SCAN single point with a search for lower states in our DFT code, 4 runs (260 to 262 atoms): 198 to 269 s each on 32 vCPUs (AMD EPYC, Intel Xeon).", "sketches of the reaction's routes from a model of springs: 5 s on 2 vCPUs (AMD EPYC).", "searches for saddles and their ends with a learned potential, and not DFT (262 atoms): 20 s on one shared H100.", "r²SCAN single point in our DFT code, 2 runs (262 atoms): 92 to 121 s each on 16 vCPUs (Intel Xeon).", "r²SCAN relaxation of a reaction's end in our DFT code, 4 runs (262 atoms): 215 to 390 s each on 16 vCPUs (AMD EPYC, Intel Xeon).", "search of the reaction's routes with the learned potential PET-MAD (262 atoms): 872 s on 16 vCPUs (AMD EPYC).", "r²SCAN elastic band in our DFT code, 2 runs (262 atoms): 609 to 833 s each on 32 vCPUs (AMD EPYC, Intel Xeon).", "HSE06 relaxation in our DFT code (260 atoms): 405 s on 32 vCPUs (AMD EPYC).", "HSE06 single point with a search for lower states in our DFT code (260 atoms): 1,134 s on 32 vCPUs (AMD EPYC).", "HSE06 relaxation of a reaction's end in our DFT code, 2 runs (262 atoms): 21 to 33 s each on one H200.", "HSE06 elastic band in our DFT code (262 atoms): 136 s on one H200.", "HSE06 single point with a search for lower states in our DFT code, 3 runs (262 atoms): 60 to 63 s each on one H200.", "HISS single point with a search for lower states in our DFT code, 3 runs (262 atoms): 78 to 92 s each on one H200.", "HISS single point with a search for lower states in our DFT code (260 atoms): 1,857 s on 32 vCPUs (Intel Xeon).", "RPBE single point with a search for lower states in our DFT code, 4 runs (260 to 262 atoms): 89 to 201 s each on 32 vCPUs (AMD EPYC, Intel Xeon).", "r²SCAN+rVV10 single point with a search for lower states in our DFT code, 4 runs (260 to 262 atoms): 107 to 187 s each on 32 vCPUs (AMD EPYC, Intel Xeon).", "r²SCAN displacements of hydrogen in our DFT code, 3 runs (262 atoms): 440 to 1,411 s each on 16 vCPUs (AMD EPYC, Intel Xeon)."]}